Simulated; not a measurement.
{"formula": "KSrMoCl6", "space_group": "P-31c", "property": "Bader charges", "method": {"name": "r²SCAN+U+rVV10 (U = 2.7 eV on Mo), with Bader's analysis of the density", "program": "our DFT code", "known_error": "In our tests on over 100 crystals, our DFT code's and VASP's mean charges of an element differed by 0.01 e in the median, and by about 0.3 e at most, in perchlorates, where our DFT code's match a calculation with all the electrons."}, "notes": ["A Bader charge is not an oxidation state: in a salt it's usually smaller, and in an alloy it also counts how the atoms share the space.", "Our own script averages the atoms' charges, and gives any maximum of the density on a bond between two like atoms of a non-metal or metalloid to those atoms.", "The remaining notes are on the crystal's structure and ground state.", "r²SCAN+U+rVV10 can choose the wrong magnetic order, or give one to a crystal that really has none."], "caution": "The crystal's structure or ground state is in some doubt; see the notes after the results.", "values": {"mean_charges_e": {"K": 0.87, "Sr": 1.64, "Mo": 1.76, "Cl": -0.71}, "mean_basin_volumes_Å3": {"K": 21.4, "Sr": 19.2, "Mo": 14.1, "Cl": 34.7}}, "structure": {"cell": {"a": 7.066, "c": 12.436}, "sites": [["K", "2b", 0, 0, 0], ["Sr", "2c", "1/3", "2/3", 0.25], ["Mo", "2d", "2/3", "1/3", 0.25], ["Cl", "12i", 0.0435, 0.3858, 0.6339]], "relaxed_in": "r²SCAN+U+rVV10 (U = 2.7 eV on Mo)", "starting_structure": "a calculated one from the Alexandria database"}, "ground_state": {"method": "r²SCAN+U+rVV10", "program": "our DFT code", "energy_above_hull_meV_per_atom": 42, "magnetic_order": "ferromagnetic", "kind_of_order_is_decided_in_this_method": false}, "notes_on_the_results": {"notes": ["The basins leave out 2% of the cell, where the density is under 0.001 electrons per bohr³.", "The remaining notes are on the crystal's structure and ground state.", "The magnetic order is undecided, since the lowest states are too close to rank with confidence. The spins lie 7.1 Å or more apart and hardly couple, so they would be paramagnetic at all but the lowest temperatures.", "The gap depends on the order: in r²SCAN+U+rVV10 and on the same k-points, another state, with opposed spins and no net moment, has a gap that is 0.08 eV wider.", "The gap in r²SCAN+U+rVV10 may be too narrow, but a U on Mo or W can also open a gap in a crystal that is really a metal."]}, "run_times": {"this_property": ["Our DFT code, r²SCAN+U+rVV10 single point with Bader charges (18 atoms, 75 k-points, spin-polarised): 35 s on 16 vCPUs (Intel Xeon)."]}}